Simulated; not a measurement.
{"formula": "C20H16Cl2N2O4Zn2", "space_group": "P-1", "property": "electric field gradients and quadrupole couplings", "method": {"name": "r²SCAN+rVV10", "program": "dft", "known_error": "In our tests on 74 crystals, 83 quadrupole couplings of various elements lay typically 10% from the measured ones, and within 25% four times in five, though small ones can be far off."}, "notes": ["The gradients are for atoms at rest. Vzz is the tensor's principal value of largest size. A coupling is the size of eQVzz/h, for the isotope's tabulated quadrupole moment Q (Stone, IAEA, INDC(NDS)-0833, 2021). A site's number counts its element's sites in the structure's order.", "Our tests had no ²H, and no ¹⁴N in a molecule. Where water or a CH₃, NH₃ or NH₄ group turns, a measured coupling is an average, and can be far smaller.", "The remaining notes are on the crystal's structure and ground state.", "The gap in r²SCAN+rVV10 is typically 20 to 30% too narrow, by our tests."], "caution": "Some of these results are doubtful; see the notes after them.", "structure": {"cell": {"a": 7.084, "b": 7.291, "c": 9.985, "alpha": 75.5, "beta": 74.59, "gamma": 85.31}, "sites": [["N", "2i", 0.2428, 0.1071, 0.2744], ["H", "2i", 0.028, 0.7691, 0.7379], ["H", "2i", 0.1111, 0.4562, 0.6174], ["H", "2i", 0.1285, 0.3262, 0.8984], ["H", "2i", 0.192, 0.3899, 0.4555], ["H", "2i", 0.2098, 0.0668, 0.6232], ["H", "2i", 0.3415, 0.6516, 0.4077], ["H", "2i", 0.3547, 0.0554, 0.9495], ["H", "2i", 0.498, 0.9609, 0.298], ["Zn", "2i", 0.3977, 0.3423, 0.1748], ["C", "2i", 0.052, 0.0682, 0.6409], ["C", "2i", 0.0478, 0.0992, 0.2962], ["C", "2i", 0.0497, 0.7638, 0.4006], ["C", "2i", 0.0589, 0.418, 0.5339], ["C", "2i", 0.0731, 0.1835, 0.9424], ["C", "2i", 0.1274, 0.8482, 0.027], ["C", "2i", 0.1997, 0.0316, 0.9695], ["C", "2i", 0.2518, 0.7745, 0.3778], ["C", "2i", 0.2647, 0.6878, 0.0577], ["C", "2i", 0.3415, 0.9473, 0.3157], ["O", "2i", 0.1939, 0.5312, 0.136], ["O", "2i", 0.4475, 0.7132, 0.0078], ["Cl", "2i", 0.3979, 0.6215, 0.7013]], "relaxed_in": "r²SCAN+rVV10", "starting_structure": "a measured one from the Crystallography Open Database"}, "values": {"sites": {"N": {"Vzz_1e21_V_per_m2": -5.67, "asymmetry": 0.02, "isotope": "14N", "quadrupole_coupling_size_MHz": 2.8, "highest_NQR_line_MHz": 2.12}, "H1": {"Vzz_1e21_V_per_m2": 2.73, "asymmetry": 0.07, "isotope": "2H", "quadrupole_coupling_size_MHz": 0.188, "highest_NQR_line_MHz": 0.145}, "H2": {"Vzz_1e21_V_per_m2": 2.62, "asymmetry": 0.05, "isotope": "2H", "quadrupole_coupling_size_MHz": 0.181, "highest_NQR_line_MHz": 0.138}, "H3": {"Vzz_1e21_V_per_m2": 2.78, "asymmetry": 0.04, "isotope": "2H", "quadrupole_coupling_size_MHz": 0.192, "highest_NQR_line_MHz": 0.146}, "H4": {"Vzz_1e21_V_per_m2": 2.67, "asymmetry": 0.05, "isotope": "2H", "quadrupole_coupling_size_MHz": 0.185, "highest_NQR_line_MHz": 0.141}, "H5": {"Vzz_1e21_V_per_m2": 2.89, "asymmetry": 0.06, "isotope": "2H", "quadrupole_coupling_size_MHz": 0.2, "highest_NQR_line_MHz": 0.153}, "H6": {"Vzz_1e21_V_per_m2": 2.81, "asymmetry": 0.08, "isotope": "2H", "quadrupole_coupling_size_MHz": 0.194, "highest_NQR_line_MHz": 0.15}, "H7": {"Vzz_1e21_V_per_m2": 2.83, "asymmetry": 0.04, "isotope": "2H", "quadrupole_coupling_size_MHz": 0.196, "highest_NQR_line_MHz": 0.149}, "H8": {"Vzz_1e21_V_per_m2": 2.82, "asymmetry": 0.08, "isotope": "2H", "quadrupole_coupling_size_MHz": 0.195, "highest_NQR_line_MHz": 0.15}, "Zn": {"Vzz_1e21_V_per_m2": 4.01, "asymmetry": 0.28, "isotope": "67Zn", "quadrupole_coupling_size_MHz": 11.8, "highest_NQR_line_MHz": 3.5}, "C1": {"Vzz_1e21_V_per_m2": 2.67, "asymmetry": 0.12}, "C2": {"Vzz_1e21_V_per_m2": 3.09, "asymmetry": 0.94}, "C3": {"Vzz_1e21_V_per_m2": 4.07, "asymmetry": 0.14}, "C4": {"Vzz_1e21_V_per_m2": 0.75, "asymmetry": 0.65}, "C5": {"Vzz_1e21_V_per_m2": 3.51, "asymmetry": 0.12}, "C6": {"Vzz_1e21_V_per_m2": 2.55, "asymmetry": 0.56}, "C7": {"Vzz_1e21_V_per_m2": 3.42, "asymmetry": 0.11}, "C8": {"Vzz_1e21_V_per_m2": 3.0, "asymmetry": 0.13}, "C9": {"Vzz_1e21_V_per_m2": 4.01, "asymmetry": 0.48}, "C10": {"Vzz_1e21_V_per_m2": 2.93, "asymmetry": 0.86}, "O1": {"Vzz_1e21_V_per_m2": -10.5, "asymmetry": 0.87, "isotope": "17O", "quadrupole_coupling_size_MHz": 6.47, "highest_NQR_line_MHz": 1.75}, "O2": {"Vzz_1e21_V_per_m2": -14.3, "asymmetry": 0.59, "isotope": "17O", "quadrupole_coupling_size_MHz": 8.83, "highest_NQR_line_MHz": 2.5}, "Cl": {"Vzz_1e21_V_per_m2": 11.5, "asymmetry": 0.07, "Vzz_axis": "towards a neighbouring Zn", "isotope": "35Cl", "quadrupole_coupling_size_MHz": 22.7, "highest_NQR_line_MHz": 11.3}}}, "ground_state": {"method": "r²SCAN+rVV10", "program": "dft", "energy_above_hull_meV_per_atom": 171, "magnetic_order": "none"}, "notes_on_the_results": {"notes": ["By Löwdin's projections, Cl's p orbital along the axis of Vzz holds 1.79 electrons, and the two across it 1.96 each on average. These counts move charge from anions to cations, so they compare only between sites with like neighbours, and to about 0.03 electron. In our tests an imbalance of under 0.2 electron followed the gradient poorly.", "Where the asymmetry is near 1, Vzz's sign and axis say little."]}, "run_times": {"this_property": ["r²SCAN+rVV10 single point with electric field gradients (46 atoms, 100 k-points): 29 s on 16 vCPUs (AMD EPYC).", "r²SCAN+rVV10 single point (46 atoms, 100 k-points): 35 s on 16 vCPUs (AMD EPYC).", "Together these used 17 vCPU-minutes."]}}